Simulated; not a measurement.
{"formula": "Zr4CoCuP2", "space_group": "Pm", "property": "magnetic moments under pressure", "method": {"name": "r²SCAN, from cells of slightly less and more volume with the shape and atoms relaxed, at 0 K", "program": "dft", "known_error": "In our tests of r²SCAN on three strongly magnetic metals, the net moment's fall with pressure was within 12% of the measured one in two of them, but three times too small in YFe₂, and in 29 crystals whose d ln m/d ln V was 1 or more, another meta-GGA found no magnetic order in half, and typically differed by a factor of two in the rest."}, "notes": ["The remaining notes are on the crystal's structure and ground state.", "r²SCAN puts the magnetic metals Cr, Fe and Co too low in energy beside many of their compounds, so one that has been made can seem unstable, most of all where that element is among its competing phases.", "A non-collinear magnetic order, of which none was calculated, may be lower.", "r²SCAN can give a metal moments that are too large, or that the real one lacks, and can choose the wrong order."], "structure": {"cell": {"a": 5.256, "b": 3.642, "c": 7.508, "beta": 109.84}, "sites": [["Zr", "1a", 0, 0, 0], ["Zr", "1a", 0.4937, 0, 0.4873], ["Zr", "1b", 0.0596, 0.5, 0.6303], ["Zr", "1b", 0.5681, 0.5, 0.1451], ["Co", "1a", 0.9216, 0, 0.3623], ["Cu", "1b", 0.6392, 0.5, 0.7786], ["P", "1a", 0.4215, 0, 0.8572], ["P", "1b", 0.1376, 0.5, 0.2777]], "relaxed_in": "r²SCAN", "starting_structure": "a calculated one from the Open Quantum Materials Database"}, "values": {"log_moment_slope_with_log_volume": 4.18, "hydrostatic_bulk_modulus_GPa": 151}, "ground_state": {"method": "r²SCAN", "program": "dft", "energy_above_hull_meV_per_atom": 8, "magnetic_order": "antiferromagnetic"}, "notes_on_the_results": {"notes": ["With 2% less and more volume (steps of 0.02 in ln V), and the shape and atoms relaxed, in the same magnetic order, the pressure changes by +3.14 and −2.89 GPa, which is a bulk modulus of 151 GPa. Each 1% of volume changes a by 0.31%, b by 0.30% and c by 0.37%, and the angles too.", "The integral of the spin density's size, which is 0.19 μB per atom, changes by −8.82% when squeezed and by +7.91% when stretched, so d ln m/d ln V is 4.18."]}, "run_times": {"this_property": ["r²SCAN relaxation in a fixed cell, 7 runs (16 atoms, 384 k-points, spin-polarised): from 2.3 min (3 steps) to 3.9 min (4 steps) on 16 vCPUs (AMD EPYC), summing to 22 min."]}}